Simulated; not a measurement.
{"formula": "CaCrF5", "space_group": "C2/c", "property": "magnetic ordering temperature, exchange couplings and magnons", "method": {"name": "r²SCAN+U (U = 1 eV on Cr) fit to collinear orders' energies, with a classical Monte Carlo", "program": "The DFT code and UppASD 6.0.2", "known_error": "On oxides and fluorides with a U it was mostly too low, and came within a quarter of the measured ordering temperature for 7 of 9 in our first test but only 1 of 11 in a second, where it gave 0.1 to 2 times the measured one, and it was far too high for a ferromagnetic iodide."}, "notes": ["These values belong to the calculated collinear order, which may well not be the real one, and another order would have others.", "The couplings are from the energies of collinear orders, with the relaxed crystal held. 16 runs were made, in cells of up to 28 atoms. The k-meshes have 24 to 48 points.", "The model leaves out anisotropy, which can hold a collinear order against a small gain.", "The Curie–Weiss temperature is much rougher than an ordering temperature, and can have the wrong sign where couplings compete.", "A coupling's neighbours are the number of such pairs that an atom of its first site has, on average.", "With the same couplings, quantum spins S would have mean-field and Curie–Weiss temperatures (S + 1)/S times as large as these classical ones.", "With a U the couplings and magnons may still be too strong. Classical spins order too low, which can hide that in the temperature.", "The remaining notes are on the crystal's structure and ground state.", "In our tests on five chlorides and bromides, the gap in r²SCAN with a U was up to 1.5 eV too narrow. We have tested no fluoride, whose gap may be several eV too narrow.", "r²SCAN+U can choose the wrong magnetic order, or give one to a crystal that really has none."], "caution": "Some of these results are doubtful; see the notes after them.", "values": {"neel_temperature_K": null, "mean_field_temperature_K": null, "curie_weiss_temperature_K": -6.6, "model_keeps_the_order": false, "magnon_bandwidth_meV": null, "mean_spins_with_what_they_induce_μB": {"Cr": 3.0}, "chief_couplings": [{"pair": "Cr–Cr", "distance_Å": 3.77, "neighbours": 2, "spins": "opposed", "J_meV": -0.88}, {"pair": "Cr–Cr", "distance_Å": 5.52, "neighbours": 8, "spins": "half opposed", "J_meV": 0.0}, {"pair": "Cr–Cr", "distance_Å": 7.48, "neighbours": 4, "spins": "opposed", "J_meV": 0.0}, {"pair": "Cr–Cr", "distance_Å": 7.53, "neighbours": 2, "spins": "parallel", "J_meV": 0.05}]}, "measured": ["Measured: Curie-Weiss temperature -28 K (powder, magnetic susceptibility)."], "structure": {"cell": {"a": 8.965, "b": 6.459, "c": 7.532, "beta": 114.9}, "sites": [["Ca", "4e", 0, 0.4554, 0.25], ["Cr", "4a", 0, 0, 0], ["F", "4e", 0, 0.0758, 0.25], ["F", "8f", 0.0119, 0.2933, 0.9708], ["F", "8f", 0.23, 0.0213, 0.6185]], "relaxed_in": "r²SCAN+U (U = 1 eV on Cr)", "starting_structure": "a measured one from the Crystallography Open Database"}, "ground_state": {"method": "r²SCAN+U", "program": "dft", "energy_above_hull_meV_per_atom": 7, "magnetic_order": "antiferromagnetic"}, "notes_on_the_results": {"notes": ["They are fitted to E = −Σ J e·e over pairs of unit vectors, so a positive J favours parallel spins. There are 7 couplings, out to 7.5 Å, which take in those of longer bonds. Of the couplings, 1 is too small to tell from none, and taken as none. The fit misses the energies by 0.00 meV per spin, where those energies span 1.8 meV per spin.", "All of one atom's couplings add up to: Cr +1.86 meV. In such a sum each counts as positive where it favours this order. In the model, parallel spins lie 1.8 meV per spin above this order, with the structure held.", "Cooled in UppASD, the model ends in another collinear order, 0.01 meV per spin below this order. That gain is 1.2% of the cooled state's energy. In that state the Cr–Cr pairs at 5.52 Å that are parallel in this order have a mean cosine of −1.00, and the Cr–Cr pairs at 5.52 Å that are opposed in this order have a mean cosine of +1.00.", "In a classical Monte Carlo (UppASD) the cooled state orders at 1.2 K, against 7.3 K in mean field. Since that state isn't the collinear order that was calculated, neither of its temperatures is given as a value. Its couplings of over a twentieth of the strongest join the spins only into chains. The Monte Carlo's figure then rests on what little holds the order together, and on the shape of the sample that was simulated, so it isn't given as a value. Whether and where the real crystal orders would also depend on quantum fluctuations and on the anisotropy, which is left out."]}, "run_times": {"this_property": ["r²SCAN+U single point, 2 runs (14 atoms, 48 k-points, spin-polarised): 12 to 15 s each on 4 vCPUs (AMD EPYC).", "r²SCAN+U single point, 14 runs (28 atoms, spin-polarised): from 7 s to 38 s (both of those: 24 k-points) on 16 vCPUs, summing to 4.8 min.", "UppASD, classical Heisenberg Monte Carlo temperature scan with the model's ground state (2 spins and 16 couplings per cell, supercells of some thousands of spins): 39 s on 16 vCPUs (AMD EPYC).", "Together these used 90 vCPU-minutes."]}}